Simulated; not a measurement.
{"formula": "K2HfTeO6", "space_group": "Fm-3m", "property": "spin–orbit splittings at the band edges", "method": {"name": "r²SCAN with spin–orbit coupling", "program": "dft", "known_error": "In our tests on 11 semiconductors with no atom heavier than tellurium, r²SCAN's split-off energies were typically 5% under the measured ones (in Carrier and Wei, arXiv:cond-mat/0403409), while its gaps are usually too narrow, and its spin splittings have had only one test against measurement (Sakano et al., arXiv:1205.3005)."}, "notes": ["The bands, and so the gap, were made self-consistent with spin–orbit coupling, with no atom moved.", "The crystal has an inversion, which with time reversal keeps every level twofold, so no band's spins are split.", "The remaining notes are on the crystal's structure and ground state.", "The gap in r²SCAN is typically 20 to 30% too narrow, by our tests."], "structure": {"cell": {"a": 8.008}, "sites": [["K", "8c", 0.25, 0.25, 0.25], ["Hf", "4a", 0, 0, 0], ["Te", "4b", 0.5, 0.5, 0.5], ["O", "24e", 0.2595, 0, 0]], "relaxed_in": "r²SCAN", "starting_structure": "a calculated one from the Open Quantum Materials Database"}, "values": {"r²SCAN_gap_without_the_coupling_eV": 3.23, "r²SCAN_gap_with_the_coupling_eV": 3.23, "valence_top_at": "Γ", "conduction_bottom_at": "X", "valence_split_off_energy_eV": 0.019, "valence_spin_splitting_meV": 0, "valence_spin_splitting_coefficient_α_eV_Å": 0, "conduction_spin_splitting_meV": 0, "conduction_spin_splitting_coefficient_α_eV_Å": 0}, "ground_state": {"method": "r²SCAN", "program": "dft", "energy_above_hull_meV_per_atom": 0, "magnetic_order": "none"}, "notes_on_the_results": {"notes": ["Without the coupling, the valence edge at Γ is a threefold level. With it, the edge there is fourfold, counting spins, and a twofold level lies 19 meV lower, which is the split-off energy.", "Without the coupling, the conduction edge isn't a threefold level that lies clear of the other bands, so it gets no split-off energy."]}, "run_times": {"this_property": ["r²SCAN+SOC single point with band energies (10 atoms, 4×4×4 k-mesh, with a search for the band edges over many further k-points): 8 s on 16 vCPUs (AMD EPYC)."]}}